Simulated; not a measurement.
{"formula": "W2CoIr5", "space_group": "Amm2", "property": "plasma frequency and Fermi velocity", "method": {"name": "r²SCAN", "program": "The DFT code and BoltzTraP2 26.3.1", "known_error": "In our tests on 28 metals, its plasma frequencies missed the measured ones by 13% in the median and were mostly too high, most of all in the magnets Fe and FeSn, at 1.7 and 2.6 times the measured."}, "notes": ["BoltzTraP2 interpolated the bands from 1088 irreducible k-points. The sums over the Fermi surface are at 300 K, without spin–orbit coupling. The plasma frequency is Drude's, unscreened. All electrons are taken to have one mean free path λ, which isn't calculated. Correlations that make electrons heavier are left out.", "These are the figures of the magnetic order that is given, and can change much with that order.", "The remaining notes are on the crystal's structure and ground state.", "r²SCAN puts the magnetic metals Cr, Fe and Co too low in energy beside many of their compounds, so one that has been made can seem unstable, most of all where that element is among its competing phases.", "r²SCAN can give a metal moments that are too large, or that the real one lacks, and can choose the wrong order."], "values": {"plasma_frequency_eV": 2.6, "rms_fermi_velocity_1e5_m_per_s": 2.35, "resistivity_times_mean_free_path_1e-16_ohm_m2": 19.8, "lowest_plasma_frequency_eV": 2.28, "highest_plasma_frequency_eV": 2.87, "resistivity_times_mean_free_path_along_best_axis_1e-16_ohm_m2": 15.4, "resistivity_times_mean_free_path_along_worst_axis_1e-16_ohm_m2": 27.5}, "structure": {"cell": {"a": 4.364, "b": 5.468, "c": 9.454}, "sites": [["W", "2a", 0, 0, 0], ["W", "2b", 0.5, 0, 0.3375], ["Co", "2a", 0, 0, 0.5002], ["Ir", "2b", 0.5, 0, 0.8307], ["Ir", "4d", 0, 0.2485, 0.7522], ["Ir", "4e", 0.5, 0.2467, 0.5793]], "relaxed_in": "r²SCAN", "starting_structure": "a calculated one from the Open Quantum Materials Database"}, "ground_state": {"method": "r²SCAN", "program": "dft", "energy_above_hull_meV_per_atom": 18, "magnetic_order": "antiferromagnetic"}, "notes_on_the_results": {"notes": ["The plasma frequency is 2.87 eV along a, 2.61 along b and 2.28 along c, with a root mean square of 2.60. On their own k-mesh, these sums have 0.66 states per eV and atom at the Fermi level.", "The resistivity times λ is 15.4 × 10⁻¹⁶ Ω m² along a, 20.1 along b and 27.5 along c, with a harmonic mean of 19.8."]}, "run_times": {"this_property": ["r²SCAN single point with band energies, 10 runs (16 atoms, 500 k-points, spin-polarised): from 54 s (bands at 72 k-points) to 2.2 min (bands at 320 k-points) on 16 vCPUs (AMD EPYC), summing to 16 min.", "BoltzTraP2, band interpolation and Boltzmann transport, 4 runs (16 atoms): from 3 s (18 bands, 72 irreducible k-points) to 14 s (22 bands, 1,088 irreducible k-points) on 4 vCPUs (AMD EPYC), summing to 27 s.", "Together these used 4.4 vCPU-hours."]}}